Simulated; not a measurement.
{"formula": "Mg2(SO3)(SO4)", "space_group": "P-1", "property": "phonon spectrum", "method": {"name": "harmonic phonons by finite displacements in r²SCAN", "program": "The DFT code for the forces and phonopy 4.13 for the interpolation, with our own scripts for the force constants and sums", "known_error": "In our tests of r²SCAN on insulators without moments, the highest optical frequency at Γ, without any longitudinal shift, was typically 1.3% from the measured one (91 crystals) and the entropy at 298 K 1.2% (62), with nine in ten within about 6 and 4%, but one soft polar mode was 30% too low."}, "notes": ["The force constants are from frozen waves at 8 distinct wavevectors, on a superlattice that is at least 11 Å across.", "The LO–TO splitting is from Born charges and ε∞ found by perturbation theory with r²SCAN.", "The optical frequencies at Γ are without the shift of the longitudinal modes.", "The sums over the modes are given whether or not the crystal survives to each temperature, and leave out anharmonicity and thermal expansion.", "An instability between the calculated wavevectors could be missed, as could a weak one to a uniform strain.", "The Debye temperature is that of a Debye spectrum with the same mean frequency, and can lie far from the usual one, which rests on the sound waves.", "Wavevectors q are in the reciprocal axes of the conventional cell.", "The remaining notes are on the crystal's structure and ground state.", "The gap in r²SCAN is typically 20 to 30% too narrow, by our tests."], "caution": "Some of these results are doubtful; see the notes after them.", "structure": {"cell": {"a": 5.716, "b": 5.806, "c": 9.265, "alpha": 71.92, "beta": 75.38, "gamma": 85.49}, "sites": [["Mg", "2i", 0.0934, 0.225, 0.0274], ["Mg", "2i", 0.2569, 0.1414, 0.4999], ["S", "2i", 0.0055, 0.5496, 0.6894], ["S", "2i", 0.4729, 0.034, 0.8039], ["O", "2i", 0.036, 0.5242, 0.8509], ["O", "2i", 0.0678, 0.8051, 0.5897], ["O", "2i", 0.1693, 0.376, 0.6302], ["O", "2i", 0.2054, 0.9779, 0.902], ["O", "2i", 0.2446, 0.4818, 0.3096], ["O", "2i", 0.3783, 0.1673, 0.1156], ["O", "2i", 0.4742, 0.9777, 0.6498]], "relaxed_in": "r²SCAN", "starting_structure": "a calculated one from the Alexandria database"}, "values": {"has_imaginary_modes": null, "highest_frequency_cm-1": 1299, "optical_frequencies_at_gamma_cm-1": [19, 59, 102, 106, 124, 130, 142, 155, 168, 173, 183, 191, 193, 206, 207, 224, 228, 228, 232, 237, 250, 276, 296, 299, 323, 331, 351, 354, 372, 387, 390, 405, 415, 415, 424, 481, 481, 508, 514, 560, 562, 584, 590, 613, 628, 642, 647, 675, 675, 821, 887, 903, 946, 971, 1008, 1028, 1042, 1061, 1117, 1143, 1177, 1224, 1255], "highest_longitudinal_frequency_at_gamma_cm-1": 1299, "frequencies_at_zone_boundary_cm-1": {"q = (1/2, 0, 0)": [29, 70, 76, 93, 98, 118, 126, 134, 137, 145, 148, 160, 170, 179, 185, 196, 202, 206, 221, 224, 228, 242, 242, 252, 272, 297, 309, 317, 330, 340, 347, 361, 380, 384, 405, 412, 425, 428, 478, 496, 511, 514, 548, 575, 590, 594, 617, 629, 644, 647, 677, 679, 852, 854, 954, 954, 972, 1007, 1032, 1052, 1072, 1111, 1143, 1175, 1238, 1293], "q = (1/2, 1/2, 0)": [30, 52, 76, 83, 111, 122, 125, 129, 134, 145, 169, 171, 172, 179, 184, 190, 201, 203, 216, 227, 231, 240, 253, 270, 272, 281, 285, 320, 334, 344, 355, 371, 377, 392, 401, 413, 415, 426, 480, 493, 513, 522, 548, 564, 586, 593, 618, 627, 642, 654, 673, 676, 852, 853, 941, 945, 974, 1006, 1044, 1062, 1064, 1073, 1177, 1183, 1231, 1276], "q = (0, 0, 1/2)": [33, 42, 60, 67, 91, 98, 123, 125, 135, 146, 158, 160, 164, 169, 170, 197, 200, 213, 215, 224, 227, 236, 245, 258, 266, 266, 334, 344, 346, 360, 365, 366, 391, 404, 410, 418, 421, 431, 477, 487, 509, 515, 556, 567, 584, 590, 618, 622, 641, 649, 674, 676, 860, 889, 925, 931, 996, 997, 1041, 1061, 1099, 1112, 1165, 1171, 1223, 1256], "q = (1/2, 0, 1/2)": [37, 62, 87, 92, 101, 122, 125, 132, 134, 141, 161, 162, 164, 165, 182, 199, 200, 210, 216, 223, 227, 239, 261, 262, 278, 295, 311, 334, 334, 344, 353, 363, 365, 379, 397, 410, 412, 423, 485, 486, 511, 517, 557, 572, 587, 594, 616, 628, 643, 650, 677, 678, 824, 910, 927, 950, 989, 997, 1050, 1054, 1075, 1095, 1163, 1163, 1240, 1288], "q = (1/2, 1/2, 1/2)": [38, 52, 103, 109, 112, 116, 119, 125, 134, 150, 163, 165, 182, 182, 192, 194, 203, 203, 215, 226, 229, 238, 243, 247, 260, 276, 329, 332, 339, 344, 357, 362, 376, 383, 401, 401, 407, 422, 488, 489, 517, 517, 556, 559, 586, 595, 614, 627, 641, 654, 671, 677, 824, 916, 917, 943, 985, 1004, 1031, 1042, 1075, 1095, 1172, 1184, 1232, 1274], "q = (0, 1/2, 0)": [55, 70, 70, 81, 102, 104, 105, 134, 138, 155, 156, 161, 178, 179, 181, 191, 193, 206, 223, 225, 232, 238, 259, 261, 273, 289, 310, 312, 334, 341, 341, 355, 398, 404, 407, 412, 427, 436, 472, 480, 508, 516, 560, 563, 585, 593, 617, 632, 648, 652, 675, 680, 821, 888, 911, 950, 973, 1005, 1042, 1044, 1069, 1091, 1182, 1190, 1225, 1270], "q = (0, 1/2, 1/2)": [59, 63, 72, 82, 93, 116, 125, 135, 141, 144, 157, 158, 164, 179, 182, 201, 202, 204, 206, 231, 235, 244, 249, 272, 273, 286, 314, 320, 332, 350, 356, 369, 370, 399, 407, 409, 421, 424, 474, 477, 513, 513, 554, 570, 585, 593, 619, 630, 647, 652, 675, 678, 847, 888, 920, 931, 988, 1004, 1026, 1048, 1059, 1111, 1175, 1193, 1225, 1270]}, "dispersion_cm-1": {"(ζ, 0, 0)": {"ζ = 0": [0, 0, 0, 19, 59, 102, 106, 124, 129, 142, 155, 170, 173, 183, 191, 193, 206, 209, 227, 228, 229, 237, 245, 250, 276, 296, 299, 323, 331, 352, 354, 372, 389, 390, 405, 415, 424, 459, 481, 482, 508, 514, 560, 566, 590, 592, 614, 628, 642, 647, 675, 678, 844, 903, 928, 946, 971, 1008, 1029, 1042, 1077, 1117, 1145, 1177, 1224, 1292], "ζ = 1/4*": [24, 49, 57, 66, 92, 97, 117, 125, 131, 147, 153, 160, 172, 182, 185, 192, 209, 212, 218, 222, 229, 242, 253, 257, 265, 298, 303, 312, 331, 344, 362, 369, 376, 398, 400, 406, 424, 446, 480, 490, 509, 514, 554, 571, 590, 593, 616, 629, 642, 647, 677, 677, 845, 876, 946, 950, 972, 1008, 1031, 1047, 1075, 1114, 1144, 1176, 1231, 1293], "ζ = 1/2": [29, 70, 76, 93, 98, 118, 126, 134, 137, 145, 148, 160, 170, 179, 185, 196, 202, 206, 221, 224, 228, 242, 242, 252, 272, 297, 309, 317, 330, 340, 347, 361, 380, 384, 405, 412, 425, 428, 478, 496, 511, 514, 548, 575, 590, 594, 617, 629, 644, 647, 677, 679, 852, 854, 954, 954, 972, 1007, 1032, 1052, 1072, 1111, 1143, 1175, 1238, 1293]}, "(0, ζ, 0)": {"ζ = 0": [0, 0, 0, 20, 59, 102, 106, 124, 130, 142, 155, 168, 173, 184, 191, 193, 206, 207, 225, 228, 231, 237, 250, 255, 276, 296, 303, 327, 342, 352, 354, 372, 390, 402, 405, 415, 424, 441, 481, 482, 508, 514, 560, 562, 585, 590, 622, 628, 642, 653, 675, 680, 821, 888, 903, 946, 971, 1008, 1042, 1045, 1081, 1117, 1177, 1178, 1224, 1266], "ζ = 1/4*": [36, 45, 52, 65, 93, 96, 104, 126, 140, 150, 156, 163, 168, 175, 184, 193, 197, 210, 218, 228, 236, 239, 254, 259, 276, 294, 312, 314, 337, 345, 348, 366, 396, 401, 406, 414, 425, 440, 476, 481, 508, 515, 560, 563, 584, 593, 618, 631, 645, 653, 674, 681, 821, 888, 907, 948, 972, 1006, 1042, 1046, 1077, 1100, 1179, 1186, 1224, 1268], "ζ = 1/2": [55, 70, 70, 81, 102, 104, 105, 134, 138, 155, 156, 161, 178, 179, 181, 191, 193, 206, 223, 225, 232, 238, 259, 261, 273, 289, 310, 312, 334, 341, 341, 355, 398, 404, 407, 412, 427, 436, 472, 480, 508, 516, 560, 563, 585, 593, 617, 632, 648, 652, 675, 680, 821, 888, 911, 950, 973, 1005, 1042, 1044, 1069, 1091, 1182, 1190, 1225, 1270]}, "(0, 0, ζ)": {"ζ = 0": [0, 0, 0, 20, 59, 102, 106, 124, 130, 142, 155, 168, 173, 184, 191, 193, 206, 207, 226, 228, 231, 234, 237, 250, 276, 296, 311, 324, 351, 354, 372, 373, 390, 405, 411, 415, 422, 438, 481, 484, 508, 514, 560, 563, 585, 590, 614, 628, 642, 647, 675, 675, 855, 897, 903, 946, 985, 1008, 1042, 1058, 1096, 1117, 1155, 1177, 1224, 1256], "ζ = 1/4*": [25, 29, 46, 59, 76, 90, 112, 126, 129, 144, 152, 158, 174, 181, 191, 196, 202, 208, 220, 227, 230, 236, 241, 246, 272, 281, 322, 333, 350, 359, 368, 371, 391, 404, 408, 418, 421, 435, 478, 486, 508, 515, 558, 566, 584, 590, 615, 626, 641, 648, 674, 676, 857, 892, 912, 941, 989, 1004, 1041, 1059, 1097, 1114, 1159, 1175, 1223, 1256], "ζ = 1/2": [33, 42, 60, 67, 91, 98, 123, 125, 135, 146, 158, 160, 164, 169, 170, 197, 200, 213, 215, 224, 227, 236, 245, 258, 266, 266, 334, 344, 346, 360, 365, 366, 391, 404, 410, 418, 421, 431, 477, 487, 509, 515, 556, 567, 584, 590, 618, 622, 641, 649, 674, 676, 860, 889, 925, 931, 996, 997, 1041, 1061, 1099, 1112, 1165, 1171, 1223, 1256]}}, "density_of_states": {"bin_width_cm-1": 100, "percent_of_modes": [7, 18, 15, 12, 9, 9, 9, 0, 3, 5, 7, 4, 3]}, "mean_frequency_cm-1": 481, "mean_frequency_by_element_cm-1": {"Mg": 307, "S": 601, "O": 497}, "debye_temperature_of_the_mean_frequency_K": 924, "widest_gap_cm-1": 138, "branch_groups": [{"branches": 40, "range_cm-1": [0, 496], "kinetic_energy_percent": {"O": 58, "Mg": 29, "S": 13}}, {"branches": 2, "range_cm-1": [508, 522], "kinetic_energy_percent": {"O": 94}}, {"branches": 2, "range_cm-1": [548, 577], "kinetic_energy_percent": {"O": 84}}, {"branches": 2, "range_cm-1": [584, 595], "kinetic_energy_percent": {"O": 78, "S": 21}}, {"branches": 4, "range_cm-1": [613, 655], "kinetic_energy_percent": {"O": 70, "S": 26}}, {"branches": 2, "range_cm-1": [671, 683], "kinetic_energy_percent": {"O": 75, "S": 22}}, {"branches": 4, "range_cm-1": [821, 955], "kinetic_energy_percent": {"O": 66, "S": 33}}, {"branches": 2, "range_cm-1": [971, 1008], "kinetic_energy_percent": {"O": 89, "S": 11}}, {"branches": 4, "range_cm-1": [1026, 1125], "kinetic_energy_percent": {"O": 67, "S": 33}}, {"branches": 2, "range_cm-1": [1143, 1197], "kinetic_energy_percent": {"O": 62, "S": 38}}, {"branches": 1, "range_cm-1": [1223, 1240], "kinetic_energy_percent": {"O": 56, "S": 44}}, {"branches": 1, "range_cm-1": [1255, 1299], "kinetic_energy_percent": {"O": 56, "S": 44}}], "zero_point_energy_meV_per_atom": 89.5, "vibrational_free_energy_meV_per_atom": {"50 K": 89, "100 K": 88, "200 K": 80, "298 K": 65, "600 K": -11, "1000 K": -164}, "vibrational_entropy_J_per_K_mol_atoms": {"50 K": 1.4, "100 K": 4.6, "200 K": 11.3, "298 K": 17.1, "600 K": 30.6, "1000 K": 42.2}, "isochoric_heat_capacity_J_per_K_mol_atoms": {"50 K": 2.7, "100 K": 6.8, "200 K": 12.8, "298 K": 16.5, "600 K": 21.6, "1000 K": 23.6}, "isochoric_specific_heat_at_298_K_J_per_g_K": 0.806, "mean_on_site_force_constant_N_per_m": {"Mg": 157, "S": 996, "O": 346}, "rms_displacement_along_one_axis_at_298_K_Å": null, "rms_displacement_along_one_axis_at_0_K_Å": null, "rms_displacement_by_axis_at_298_K_Å": null}, "ground_state": {"method": "r²SCAN", "program": "dft", "energy_above_hull_meV_per_atom": 104, "magnetic_order": "none"}, "notes_on_the_results": {"notes": ["No mode is imaginary at the wavevectors that were calculated. Between them the interpolation dips to 4i cm⁻¹ in a few modes, which is probably its own error. Calculated directly at q = (1/6, 1/6, 0), where it gave 3i, the lowest mode is 15 cm⁻¹.", "The zone's boundary is listed only where a wave doubles the cell. The softest mode there has 71% of its kinetic energy on O, 16% on S and 13% on Mg. O moves furthest.", "The displacements are unsettled and may be far off, and the sums at 50 to 200 K are less sure than the rest, since they rest on the longest waves, which the interpolation makes too soft.", "A mode at Γ or on the zone's boundary is too soft, beside the calculation's noise, to be sure of its frequency or that it's real.", "The dispersion's lines are in the reciprocal axes of the conventional cell, and run from Γ up to the wave that doubles the primitive cell. A point with * is interpolated, which is least sure for the lowest branches, and can make a real mode imaginary. At ζ = 0 the longitudinal modes have their shift for that direction. Here the interpolation may well make the lowest modes too soft."]}, "run_times": {"this_property": ["r²SCAN single point, 68 runs (22 atoms): from 12 s (48 k-points) to 51 s (54 k-points) on 4 vCPUs, summing to 28 min.", "r²SCAN single point, 264 runs: from 7 s (44 atoms, 24 k-points) to 1.9 min (132 atoms, 9 k-points) on 16 vCPUs, summing to 1.9 h.", "r²SCAN DFPT permittivity and Born charges with their ground state (22 atoms, 40 k-points, further k-points of its own for the field's response): 25 s on 16 vCPUs (Intel Xeon).", "phonopy, phonon spectrum and thermal properties from given force constants (22 atoms): 13 s on 4 vCPUs (AMD EPYC).", "phonopy, phonon density of states from given force constants (22 atoms): 6 s on 4 vCPUs (AMD EPYC).", "phonopy, phonon dispersion from given force constants (22 atoms): 2 s on 4 vCPUs (AMD EPYC).", "Together these used 33 vCPU-hours."]}}